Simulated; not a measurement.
{"property": "migration barrier of a dopant or an impurity", "host": "ZrO2", "host_structure": "monoclinic", "guest": "Al", "defect": "interstitial Al", "charge": 3, "unpaired_electrons": 0, "choice_of_charge": "A rough first look in r²SCAN tried the charges +3 and +1. This one was taken as the lowest of those over part of the gap. It needn't be the stable one at a given Fermi level.", "definition": "The highest point of the lowest path that was found on which the guest can travel without end in at least one direction, counted from the defect's lowest form (a form is a relaxed local minimum), at a fixed charge and spin. As for diffusion in equilibrium, the path needn't pass through that form, though a guest that starts there has to get out of it first. The guest may take a host atom's site while that atom stays beside it (within 3.3 Å for the lowest form, unless the path has a lower one, and about 4.7 Å on the way, or 0.3 Å more in the larger cell). It leaves out the energy to form the defect, and any trapping at others.", "method": "Plane-wave PAW DFT in our DFT code, on the host's r²SCAN lattice, with the supercell fixed and all atoms free. Forms were relaxed from many starts and joined by climbing-image elastic bands, in r²SCAN at 420 eV, in 96 sites with one mean-value k-point. The search then went on from its low forms and hops in 240 sites with the Γ point. In all it took 105 relaxations and 78 bands in r²SCAN. r²SCAN's barrier is from single points on the deciding structures, at 520 eV with one mean-value k-point. HSE06's adds to each of those the change from r²SCAN to HSE06 in the 96-site cell, where both relaxed the forms and the bands. HSE06 had no search of its own. The barrier has no spin polarisation. Single points at 420 eV, with the searches' k-points, then tested the lowest form and the highest saddle against r²SCAN's triplet and, if that lay under 2.5 eV above, against a start with opposite spins. Warnings about magnetism can come from those. A charged cell has a uniform background, and no correction, which would nearly cancel in a barrier. There is no zero-point, thermal, spin–orbit or added dispersion term.", "known_errors": "Against measured barriers of interstitials, r²SCAN missed 13 in covalent semiconductors, mostly silicon, by 0.11 eV on average (at worst 0.75 too low); 5 of H, Li and He in TiO₂, SnO₂ and In₂O₃ by 0.42 eV on average (at worst 1.15 too low); and 10 loosely measured ones, most in nitrides, by 0.43 eV on average (at worst 1.15 too low). HSE06 did about as well. None was of a halogen or in HfO₂, ZrO₂ or Al₂O₃, and a measured barrier can include trapping or be along a harder direction. The search can miss a lower form or path. A second one, with other random starts and twice the effort, moved 3 of 97 barriers by over 0.1 eV. VASP, on the same structures, came within 0.02 eV of 18 r²SCAN barriers of closed-shell defects in hosts with a gap, on average, and 0.11 at worst.", "migration_barrier_eV": {"r2SCAN": 2.29, "HSE06": 2.31}, "r2SCAN_barrier_is_for_travel": "within the (1 0 0) plane", "directions": {"about": "These are r²SCAN's as relaxed, and those by extent count from form A. Directions and planes are in the conventional cell, and stand for their equivalents, which together may span more dimensions than one path does. All but the lowest had a lighter search, and so are upper bounds.", "r2SCAN_barriers_by_extent_of_travel_eV": {"within the (1 0 0) plane": 2.29, "in all three dimensions": 2.7}}, "path": {"about": "Structures and energies here are r²SCAN's as relaxed, before the final single points, and energies count from form A. A letter stands for all of a form's copies by symmetry, and a hop may be taken either way. Up to five of the lowest forms are listed, with those on the path. Other atoms than those named may lie well off their sites.", "forms": {"A": {"r2SCAN_energy_eV": 0.0, "is": "Al between the sites. Nearest to the guest are 5 O at 1.78 to 1.88 Å."}, "B": {"r2SCAN_energy_eV": 0.68, "is": "Al between the sites. Nearest to the guest are 5 O at 1.75 to 2.02 Å."}, "C": {"r2SCAN_energy_eV": 1.22, "is": "Al between the sites, with a displaced Zr atom 2.8 Å from it. Nearest to the guest are 4 O at 1.72 to 1.82 Å."}, "D": {"r2SCAN_energy_eV": 1.93, "is": "Al between the sites. Nearest to the guest are 4 O at 1.66 to 1.76 Å."}, "E": {"r2SCAN_energy_eV": 2.12, "is": "Al between the sites, with a displaced Zr atom 2.8 Å from it. Nearest to the guest are 5 O at 1.76 to 1.93 Å."}}, "hops": [{"hop": 1, "between": ["A", "D"], "largest_moves": "Al by 1.7 Å", "r2SCAN_energies_along_it_eV": [0.0, 0.31, 1.15, 2.29, 2.04, 1.93], "is_the_highest": true}, {"hop": 2, "between": ["B", "D"], "largest_moves": "Al by 1.5 Å", "r2SCAN_energies_along_it_eV": [0.68, 0.82, 1.13, 1.98, 1.93]}, {"hop": 3, "between": ["A", "B"], "largest_moves": "Al by 0.7 Å", "r2SCAN_energies_along_it_eV": [0.0, 0.17, 0.55, 0.69, 0.68]}], "a_sequence_of_hops_that_repeats": [1, 2, 3], "at_the_highest_saddle": "Nearest to the guest are 3 O at 1.68 to 1.71 Å and 1 O at 1.99 Å."}, "r2SCAN_as_relaxed_by_sites_in_the_supercell_eV": {"96": 2.36, "240": 2.29, "96, for the larger cell's form and saddle": 2.36}, "structures": {"about": "The cells are the host's r²SCAN ones. The atoms are those within 4.5 Å of the guest, in Å from it, as r²SCAN relaxed them. The saddle needn't lie beside the lowest form.", "space_group": "P2_1/c (14)", "conventional_cell_ang": [[5.154, 0.0, 0.0], [0.0, 5.226, 0.0], [-0.872, 0.0, 5.259]], "supercell_ang": [[-3.41, 10.451, -10.518], [3.41, 10.451, 10.518], [14.59, 0.0, 5.259]], "lowest_form": ["Al 0.00 0.00 0.00", "O 0.83 -1.41 -0.71", "O 0.22 0.91 -1.55", "O 0.38 -0.57 1.72", "O -1.70 -0.79 0.12", "O -0.18 1.69 0.79", "Zr -1.67 0.55 1.88", "Zr 2.26 0.00 -1.59", "O 2.64 1.44 -0.06", "Zr 1.63 -2.24 1.20", "Zr -0.94 -2.68 -1.07", "O -2.61 1.56 0.05", "Zr -1.02 2.69 -1.01", "O -1.58 -1.15 -2.44", "O 3.18 -1.07 0.15", "O -0.14 -3.24 0.87", "Zr -3.18 0.05 -1.46", "Zr 1.55 3.03 1.18", "O -2.02 1.57 -2.62", "O 1.30 -0.64 -3.37", "Zr -0.48 0.39 -3.65", "O 2.20 1.56 2.57", "O -0.65 1.16 3.53", "O 0.76 3.64 -0.73", "O -2.49 -1.09 2.84", "Zr 1.13 0.03 3.80", "O 2.66 -1.13 2.81", "Zr 3.81 0.43 1.60", "O 3.12 1.56 -2.69", "O -2.49 -3.66 -0.02", "Zr -3.67 -2.19 1.22", "O -3.10 1.66 2.73", "O 0.29 -4.09 -1.75"], "highest_saddle": ["Al 0.00 0.00 0.00", "O -0.66 0.50 -1.47", "O -1.08 -0.62 1.17", "O 1.70 0.11 0.11", "O 0.01 -1.91 -0.58", "Zr 0.79 -1.87 1.58", "O -0.37 1.85 1.77", "Zr -2.04 -1.35 -0.95", "Zr 1.35 1.70 -1.52", "O 1.39 -0.23 2.75", "Zr -2.31 1.05 1.79", "O 0.04 3.03 -0.69", "O -3.35 -0.07 0.10", "O 2.23 -0.05 -2.54", "O 2.37 2.54 0.26", "O 2.23 -2.74 0.38", "Zr 2.97 1.05 1.78", "Zr 3.40 -1.15 -0.91", "O -2.88 2.48 0.32", "O -2.91 -0.17 -2.53", "O -0.46 -3.28 2.03", "Zr 0.73 3.62 1.27", "Zr -1.36 1.03 -3.53", "O 0.42 2.14 -3.29", "O -1.50 0.41 3.68", "O -2.87 -2.77 0.31", "Zr 1.12 -3.76 -1.31", "Zr 0.27 1.39 3.93", "O 4.04 -0.53 1.02", "O -0.17 -0.50 -4.17", "O -2.44 2.55 -2.30", "O 1.82 2.54 2.92", "O -2.51 -2.71 -2.34", "O 2.69 -2.62 -2.28", "O 0.36 -3.10 -3.19", "Zr -4.04 1.45 -1.32"]}, "warnings_in_any_run_including_those_set_aside": {"cutoff_below_recommended": "The cutoff of 420 eV is below the recommended 500 eV.", "neb_end_point": "The first end point is at least 2.287 eV higher than another geometry on the same side of the energy maximum, so the barrier from this end point is underestimated.", "lost_moment": "An atom or the cell lost its initial magnetic moment."}, "run_times": ["a first look at one charge, with several r²SCAN relaxations side by side, in our DFT code (97 atoms): 177 s on 16 vCPUs (AMD EPYC).", "a stretch of the search, which is many r²SCAN relaxations and elastic bands, in our DFT code, 3 runs (97 to 241 atoms): 1,152 to 5,861 s each on 16 vCPUs (AMD EPYC).", "r²SCAN single point, in our DFT code, 2 runs (97 atoms): 22 to 38 s each on 16 vCPUs (AMD EPYC).", "r²SCAN single point, at the higher cutoff and on the finer mesh, in our DFT code, 2 runs (241 atoms): 80 to 85 s each on 16 vCPUs (AMD EPYC).", "relaxations in r²SCAN and then in HSE06, in our DFT code (97 atoms): 116 s on 16 vCPUs (AMD EPYC).", "elastic bands in r²SCAN and then in HSE06, with their ends' relaxations, in our DFT code (97 atoms): 361 s on 16 vCPUs (AMD EPYC).", "HSE06 single point, in our DFT code (97 atoms): 80 s on 16 vCPUs (AMD EPYC).", "r²SCAN single points that test a closed shell against spin-polarised states, in our DFT code, 3 runs (97 to 241 atoms): 66 to 187 s each on 16 vCPUs (AMD EPYC)."]}